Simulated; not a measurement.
{"formula": "SrV2O6", "space_group": "C2/m", "property": "relaxed structure and formation energy", "method": {"name": "r²SCAN", "program": "dft", "known_error": "On oxides and halides in our tests, it missed measured formation enthalpies by 0.07 eV per atom and volumes by 1% on average. Its competing phases and elements may have used any of our builds. Put on one zero, their energies agreed within 0.13 meV per atom in nine of ten, but about one magnetic run in fifty ended in another state."}, "notes": ["The hull is built from a list of measured and predicted phases of these elements, in the same method. Most of those were relaxed by a learned potential and then loosely by DFT, which in a few left the potential's cell as it was.", "In our tests the cohesive energies of 22 transition metals missed by 0.4 eV per atom on average, and a compound carries its elements' errors in proportion.", "A label such as O1 counts that element's sites, in the structure's order.", "The formation energy is relative to fcc Sr (ferromagnetic in r²SCAN, unlike the real metal; the moments lower that metal by about 8 meV per Sr atom), bcc V and O₂ molecules.", "In our tests on thirteen oxides of pentavalent V, the gap in r²SCAN was from 13% narrower than the measured one to 30% wider, and more often wider."], "structure": {"cell": {"a": 10.538, "b": 3.704, "c": 7.284, "beta": 103.29}, "sites": [["Sr", "2a", 0, 0, 0], ["V", "4i", 0.2357, 0, 0.6637], ["O", "4i", 0.0947, 0, 0.717], ["O", "4i", 0.2465, 0, 0.3983], ["O", "4i", 0.3529, 0, 0.8632]], "relaxed_in": "r²SCAN", "before_relaxation": {"source": "a calculated one from the Open Quantum Materials Database", "space_group": "C2/m", "cell": {"a": 9.981, "b": 3.71, "c": 7.136, "beta": 104.75}, "sites": [["Sr", "2a", 0, 0, 0], ["V", "4i", 0.2263, 0, 0.6618], ["O", "4i", 0.0695, 0, 0.6961], ["O", "4i", 0.2474, 0, 0.3934], ["O", "4i", 0.34, 0, 0.8837]]}}, "values": {"formation_energy_eV_per_atom": -2.802, "energy_above_hull_meV_per_atom": 18, "cohesive_energy_eV_per_atom": 5.93, "band_gap_eV": 3.27, "gap_is_direct": false, "least_direct_gap_eV": 3.32, "density_g_per_cm3": 3.43, "volume_Å3_per_atom": 15.37, "magnetic_order": "none", "dimensions_of_bonding": 3, "is_polar": false, "nearest_neighbours_Å": {"V–O": 1.62, "Sr–O": 2.47}, "neighbours": {"Sr": "6 O (4 at 2.47 and 2 at 2.49 Å) [SrO₆ octahedron, angles 83 to 97°]", "V": "5 O (2 at 1.62 to 1.68 and 3 at 1.93 to 1.96 Å, the nearest two 109° apart)", "O1": "1 V at 1.62 Å and 1 Sr at 2.49 Å", "O2": "3 V (2 at 1.93 and 1 at 1.96 Å)", "O3": "1 V at 1.68 Å and 2 Sr at 2.47 Å"}, "shortest_distances_of_other_pairs_Å": {"V–V": 3.09, "Sr–Sr": 3.7, "Sr–V": 3.75}, "lowest_mixture_of_other_formulas": [{"formula": "Sr2V2O7", "space_group": "P4_1", "share_of_atoms": 0.611, "formation_energy_eV_per_atom": -3.033}, {"formula": "V2O5", "space_group": "P4/n", "share_of_atoms": 0.389, "formation_energy_eV_per_atom": -2.478, "structure_is_from": "our own calculations"}], "energy_above_that_mixture_meV_per_atom": 15}, "measured": ["Measured on SrV2O6 (Pnma): volume 12.49 Å³/atom (diffraction)."], "notes_on_the_results": {"notes": ["DFT reaches this structure both by itself and after a learned potential has taken the relaxation's first steps. No distortion of lower symmetry was looked for, except any that an order of spins or orbitals brings, so the crystal may be unstable against one.", "Through its 6 O, Sr shares edges with 2 Sr, and corners with 6 V. Through its 5 O, V shares edges with 2 V, and corners with 3 Sr and 2 V (V–O–V 148°).", "The crystal lies 18 meV per atom above another structure of this formula, a measured one (COD 1540209) in space group Pnma. That structure has a formation energy of −2.821 eV per atom and 12.5 Å³ per atom, and is listed with 36 atoms in its primitive cell. On its own mesh of k-points, that structure's gap is 3.1 eV in r²SCAN.", "The V₂O₅ in the mixture lies 12 meV per atom below a measured form, which is in space group Pmmn (COD 2020756).", "The relaxed crystal is itself among the listed phases, one built by analogy with a form of CaV₂O₆.", "No moments survive from a start with parallel spins.", "The band gap is indirect, from a point near k = (0.27, 0.28, −0.23) to the zone-boundary point k = (0.5, 0.5, 0). The least direct gap lies at the zone-boundary point k = (1, 0, 0). Here k is in the reciprocal axes of the conventional cell."]}, "run_times": {"relaxation_and_ground_state": ["The learned potential PET-OMat, first guess at the structure, which DFT may not use (9 atoms): 9 s on 4 vCPUs (AMD EPYC).", "r²SCAN single point, 3 runs (9 atoms): from 10 s (72 k-points, spin-polarised) to 14 s (300 k-points) on 4 vCPUs (AMD EPYC), summing to 35 s.", "r²SCAN relaxation, 4 runs (9 atoms): from 7 s (48 k-points, 2 steps) to 17 s (60 k-points, 10 steps) on 4 vCPUs (AMD EPYC), summing to 43 s.", "r²SCAN single point with band energies, 3 runs (9 atoms, 72 k-points): from 8 s (bands at 51 k-points) to 14 s (bands at 133 k-points) on 4 vCPUs (AMD EPYC), summing to 33 s.", "Together these used 8.0 vCPU-minutes."]}}